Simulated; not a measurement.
{"formula": "CsRb2OsO4", "space_group": "I-4m2", "property": "Mössbauer parameters", "of": {"nucleus": "189Os"}, "method": {"name": "r²SCAN", "program": "dft", "known_error": "These runs use the DFT code's usual PAW data, as the ground state did."}, "notes": ["The parameters are for atoms at rest. Velocities are for the γ ray of 36.2 keV. The coupling is eQVzz, for the ground level's tabulated quadrupole moment Q of +860 mb (Stone, IAEA, INDC(NDS)-0833, 2021).", "The hyperfine field rests on the calculated magnetic order, leaves out its orbital and dipolar parts, which can be as large, and isn't given as a value. It has hardly been tested at this nucleus, and may be several times off.", "The isomer shift is against a source of ¹⁸⁹Ir, from the density at the nucleus by a straight line that is fitted to the measured shifts of 5 sites. So few sites, none of them in an alloy, make the known error itself unsure, and three of them are complex ions, which we calculated in salts of our own choice. We haven't compared this nucleus's calculated couplings with measured ones.", "Spin–orbit coupling is left out, which can move the gradients at and beside Os. In our tests it moved some heavy elements' by next to nothing, and Bi's in Bi₂Se₃ by over half.", "The gradients are those of the magnetic state, whose order, uneven filling of the orbitals or slight distortion can give a site a gradient or an asymmetry that the structure's symmetry forbids.", "The gradient at Os depends on how its open d shell is filled, which spin–orbit coupling, left out here, can change. In our tests on four salts of Fe with nearly degenerate d orbitals, the splittings were mostly 1.6 to 3 times too large.", "The remaining notes are on the crystal's structure and ground state.", "The magnetic orders were compared without spin–orbit coupling, which is strong on Os, and can change which is lowest.", "r²SCAN can choose the wrong magnetic order, or give one to a crystal that really has none."], "caution": "The crystal's structure or ground state is in some doubt; see the notes after the results.", "structure": {"cell": {"a": 6.616, "c": 7.753}, "sites": [["Cs", "2a", 0, 0, 0], ["Rb", "2b", 0, 0, 0.5], ["Rb", "2c", 0, 0.5, 0.25], ["Os", "2d", 0, 0.5, 0.75], ["O", "8h", 0.3035, 0.8035, 0.25]], "relaxed_in": "r²SCAN", "starting_structure": "a calculated one from the Alexandria database"}, "values": {"sites": {"Os": {"isomer_shift_mm_per_s": -3.05, "quadrupole_coupling_mm_per_s": 45.91, "Vzz_1e21_V_per_m2": 64.5, "asymmetry": 0.4, "Vzz_axis": "along c", "contact_hyperfine_field_T": null}}}, "ground_state": {"method": "r²SCAN", "program": "dft", "energy_above_hull_meV_per_atom": 6, "magnetic_order": "antiferromagnetic", "kind_of_order_is_decided_in_this_method": false}, "notes_on_the_results": {"notes": ["At Os the calculation gives a contact hyperfine field of size 9.5 T.", "By Löwdin's projections in the DFT code, Os's d orbitals hold 5.86 electrons, and dxy + dx²−y² − (dxz + dyz)/2 − dz² is −0.95, with z along the axis of Vzz. These counts move charge from anions to cations, so they compare only between sites with like neighbours, and to about 0.03 electron. A positive imbalance makes Vzz more positive, but uneven p orbitals, which aren't counted, often outweigh it.", "The remaining notes are on the crystal's structure and ground state.", "The magnetic order is undecided, since the lowest states are too close to rank with confidence.", "The gap depends on the order: in r²SCAN and on the same k-points, another state, with a net moment of 1.0 μB per formula unit, has a gap that is 0.12 eV narrower.", "A distortion to a lower symmetry strains the crystal by up to 0.8% and shifts atoms by up to 0.03 Å, which is averaged out in the structure that is given.", "Without a U, the gap in r²SCAN of a compound with moments on an open d shell can be several times too narrow."]}, "run_times": {"this_property": ["r²SCAN single point with electric field gradients (16 atoms, 108 k-points, spin-polarised): 43 s on 4 vCPUs (Intel Xeon).", "r²SCAN single point (16 atoms, 108 k-points, spin-polarised): 38 s on 16 vCPUs (AMD EPYC).", "Together these used 13 vCPU-minutes."]}}